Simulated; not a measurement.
{"series": "H replaced by X (4.6 per nm², or 1/4 for each (1×1) cell of the unreconstructed face), on diamond(111), with one H on each top C atom", "what_changes": "the halogen X", "about": "These values are gathered from the members' own records, and the series may have further members that aren't given here. A pair of members is compared in the methods that have both. The methods disagree on it if two put it in opposite orders, each by more than any stated margin, and it's otherwise too close to tell if one is within that margin. Signs are counted likewise. A percentage is null where the mean size is within the margin. Agreement between methods doesn't show that they're right.", "quantities": [{"quantity": "the mean energy of H(surface) + HX(g) → X(surface) + H₂(g), in eV", "methods_and_checks": ["r²SCAN+rVV10, on the lowest structures that a search on learned potentials and DFT's relaxations found. A mean or a change counts from the starting surface. RPBE, rev-vdW-DF2 and HSE06 are single points on the r²SCAN+rVV10 structures and lattice, and of those only rev-vdW-DF2 has dispersion. The cell keeps the untreated lattice, so a modified layer can be strained. Energies have no zero-point, thermal or spin–orbit terms, and none is a barrier. Against measurements, r²SCAN+rVV10 overbound atoms on metals by a mean 12% of their bonds (28% for halogens), where RPBE erred by 5%, and its shifts of levels were off by 38%. Both missed our marks. No binding energy was checked on a semiconductor."], "members": [{"member": "F", "note": "The added atoms lie on the surface, and break none of its back bonds.", "r²SCAN+rVV10": 0.64, "RPBE": 0.88, "rev-vdW-DF2": 0.65, "HSE06": 0.88}, {"member": "Cl", "note": "The added atoms lie on the surface, and break none of its back bonds.", "r²SCAN+rVV10": 0.64, "RPBE": 1.04, "rev-vdW-DF2": 0.58, "HSE06": 0.95}, {"member": "Br", "note": "The added atoms lie on the surface, and break none of its back bonds.", "r²SCAN+rVV10": 0.58, "RPBE": 1.04, "rev-vdW-DF2": 0.53, "HSE06": 0.95}, {"member": "I", "note": "The added atoms lie on the surface, and break none of its back bonds.", "r²SCAN+rVV10": 0.55, "RPBE": 1.08, "rev-vdW-DF2": 0.48, "HSE06": 1.0}], "agreement": {"margin": 0.03, "all methods": {"on_each_member's_sign": {"agree": 4, "disagree": 0}, "on_each_pair's_order": {"agree": 0, "disagree": 5, "too_close_to_tell": 1}}, "RPBE against r²SCAN+rVV10": {"on_each_member's_sign": {"agree": 4, "disagree": 0}, "on_each_pair's_order": {"agree": 0, "disagree": 3, "too_close_to_tell": 3}, "mean_difference": 0.408, "mean_absolute_difference_as_percent_of_the_mean_size": 67.6, "mean_absolute_difference_in_changes_between_members_as_percent_of_their_mean_size": 281.8}, "rev-vdW-DF2 against r²SCAN+rVV10": {"on_each_member's_sign": {"agree": 4, "disagree": 0}, "on_each_pair's_order": {"agree": 4, "disagree": 0, "too_close_to_tell": 2}, "mean_difference": -0.0425, "mean_absolute_difference_as_percent_of_the_mean_size": 7.9, "mean_absolute_difference_in_changes_between_members_as_percent_of_their_mean_size": 75.8}, "HSE06 against r²SCAN+rVV10": {"on_each_member's_sign": {"agree": 4, "disagree": 0}, "on_each_pair's_order": {"agree": 0, "disagree": 3, "too_close_to_tell": 3}, "mean_difference": 0.342, "mean_absolute_difference_as_percent_of_the_mean_size": 56.8, "mean_absolute_difference_in_changes_between_members_as_percent_of_their_mean_size": 209.1}}}, {"quantity": "the rise of the vacuum level over the slab's inside, in eV", "methods_and_checks": ["r²SCAN+rVV10, on the lowest structures that a search on learned potentials and DFT's relaxations found. A mean or a change counts from the starting surface. RPBE, rev-vdW-DF2 and HSE06 are single points on the r²SCAN+rVV10 structures and lattice, and of those only rev-vdW-DF2 has dispersion. The cell keeps the untreated lattice, so a modified layer can be strained. Energies have no zero-point, thermal or spin–orbit terms, and none is a barrier. Against measurements, r²SCAN+rVV10 overbound atoms on metals by a mean 12% of their bonds (28% for halogens), where RPBE erred by 5%, and its shifts of levels were off by 38%. Both missed our marks. No binding energy was checked on a semiconductor."], "members": [{"member": "F", "r²SCAN+rVV10": 1.31, "RPBE": 1.26, "rev-vdW-DF2": 1.24, "HSE06": 1.4}, {"member": "Cl", "r²SCAN+rVV10": 1.54, "RPBE": 1.49, "rev-vdW-DF2": 1.41, "HSE06": 1.58}, {"member": "Br", "r²SCAN+rVV10": 1.67, "RPBE": 1.6, "rev-vdW-DF2": 1.51, "HSE06": 1.69}, {"member": "I", "r²SCAN+rVV10": 1.77, "RPBE": 1.69, "rev-vdW-DF2": 1.58, "HSE06": 1.75}], "agreement": {"margin": 0.03, "all methods": {"on_each_member's_sign": {"agree": 4, "disagree": 0}, "on_each_pair's_order": {"agree": 6, "disagree": 0}}, "RPBE against r²SCAN+rVV10": {"on_each_member's_sign": {"agree": 4, "disagree": 0}, "on_each_pair's_order": {"agree": 6, "disagree": 0}, "mean_difference": -0.0625, "mean_absolute_difference_as_percent_of_the_mean_size": 4.0, "mean_absolute_difference_in_changes_between_members_as_percent_of_their_mean_size": 7.3}, "rev-vdW-DF2 against r²SCAN+rVV10": {"on_each_member's_sign": {"agree": 4, "disagree": 0}, "on_each_pair's_order": {"agree": 6, "disagree": 0}, "mean_difference": -0.138, "mean_absolute_difference_as_percent_of_the_mean_size": 8.7, "mean_absolute_difference_in_changes_between_members_as_percent_of_their_mean_size": 25.8}, "HSE06 against r²SCAN+rVV10": {"on_each_member's_sign": {"agree": 4, "disagree": 0}, "on_each_pair's_order": {"agree": 6, "disagree": 0}, "mean_difference": 0.0325, "mean_absolute_difference_as_percent_of_the_mean_size": 2.7, "mean_absolute_difference_in_changes_between_members_as_percent_of_their_mean_size": 23.2}}}, {"quantity": "the energy to take off CX(g), in eV", "methods_and_checks": ["r²SCAN+rVV10. Each value is one local removal from the lowest structure that a search found, with ligands from within 5 Å. What stays behind was only relaxed, so a value is an upper bound, and can jump by several eV between members with the atom that was within reach and how well its hole heals. All the methods share those structures, so their agreement doesn't make such a jump a trend in etching. None has been checked against a measurement. RPBE, rev-vdW-DF2 and HSE06 are single points on the r²SCAN+rVV10 structures and lattice, and of those only rev-vdW-DF2 has dispersion. The cell keeps the untreated lattice, so a modified layer can be strained. Energies have no zero-point, thermal or spin–orbit terms, and none is a barrier."], "members": [{"member": "F", "note": "Bonds cut: 3 C–C. It had 1 of its 1 ligand already.", "r²SCAN+rVV10": 9.9, "RPBE": 8.85, "rev-vdW-DF2": 9.82, "HSE06": 10.07}, {"member": "Cl", "note": "Bonds cut: 3 C–C. It had 1 of its 1 ligand already.", "r²SCAN+rVV10": 9.93, "RPBE": 8.63, "rev-vdW-DF2": 9.89, "HSE06": 10.02}, {"member": "Br", "note": "Bonds cut: 3 C–C. It had 1 of its 1 ligand already. For this product no atom was tried with its neighbours' ligands, which could cost less.", "r²SCAN+rVV10": 10.05, "RPBE": 8.64, "rev-vdW-DF2": 9.98, "HSE06": 10.08}, {"member": "I", "note": "Bonds cut: 3 C–C. It had 1 of its 1 ligand already.", "r²SCAN+rVV10": 10.1, "RPBE": 8.57, "rev-vdW-DF2": 10.03, "HSE06": 10.06}], "agreement": {"margin": 0.03, "all methods": {"on_each_member's_sign": {"agree": 4, "disagree": 0}, "on_each_pair's_order": {"agree": 0, "disagree": 5, "too_close_to_tell": 1}}, "RPBE against r²SCAN+rVV10": {"on_each_member's_sign": {"agree": 4, "disagree": 0}, "on_each_pair's_order": {"agree": 0, "disagree": 4, "too_close_to_tell": 2}, "mean_difference": -1.32, "mean_absolute_difference_as_percent_of_the_mean_size": 13.2, "mean_absolute_difference_in_changes_between_members_as_percent_of_their_mean_size": 215.3}, "rev-vdW-DF2 against r²SCAN+rVV10": {"on_each_member's_sign": {"agree": 4, "disagree": 0}, "on_each_pair's_order": {"agree": 5, "disagree": 0, "too_close_to_tell": 1}, "mean_difference": -0.065, "mean_absolute_difference_as_percent_of_the_mean_size": 0.7, "mean_absolute_difference_in_changes_between_members_as_percent_of_their_mean_size": 16.7}, "HSE06 against r²SCAN+rVV10": {"on_each_member's_sign": {"agree": 4, "disagree": 0}, "on_each_pair's_order": {"agree": 2, "disagree": 0, "too_close_to_tell": 4}, "mean_difference": 0.0625, "mean_absolute_difference_as_percent_of_the_mean_size": 0.8, "mean_absolute_difference_in_changes_between_members_as_percent_of_their_mean_size": 95.8}}}, {"quantity": "the energy to take off CX₂(g), in eV", "methods_and_checks": ["r²SCAN+rVV10. Each value is one local removal from the lowest structure that a search found, with ligands from within 5 Å. What stays behind was only relaxed, so a value is an upper bound, and can jump by several eV between members with the atom that was within reach and how well its hole heals. All the methods share those structures, so their agreement doesn't make such a jump a trend in etching. None has been checked against a measurement. RPBE, rev-vdW-DF2 and HSE06 are single points on the r²SCAN+rVV10 structures and lattice, and of those only rev-vdW-DF2 has dispersion. The cell keeps the untreated lattice, so a modified layer can be strained. Energies have no zero-point, thermal or spin–orbit terms, and none is a barrier."], "members": [{"member": "F", "note": "Bonds cut: 3 C–C and 1 C–F. It had 1 of its 2 ligands, and took 1 from other atoms.", "r²SCAN+rVV10": 9.52, "RPBE": 8.12, "rev-vdW-DF2": 9.29, "HSE06": 9.61}, {"member": "Cl", "note": "Bonds cut: 1 C–Cl and 3 C–C. It had 1 of its 2 ligands, and took 1 from other atoms.", "r²SCAN+rVV10": 10.1, "RPBE": 8.21, "rev-vdW-DF2": 9.9, "HSE06": 10.04}, {"member": "Br", "note": "Bonds cut: 3 C–C and 1 C–Br. It had 1 of its 2 ligands, and took 1 from other atoms.", "r²SCAN+rVV10": 10.18, "RPBE": 8.12, "rev-vdW-DF2": 9.94, "HSE06": 10.01}, {"member": "I", "note": "Bonds cut: 1 C–I and 3 C–C. It had 1 of its 2 ligands, and took 1 from other atoms.", "r²SCAN+rVV10": 10.19, "RPBE": 7.98, "rev-vdW-DF2": 10.05, "HSE06": 9.88}], "agreement": {"margin": 0.03, "all methods": {"on_each_member's_sign": {"agree": 4, "disagree": 0}, "on_each_pair's_order": {"agree": 1, "disagree": 4, "too_close_to_tell": 1}}, "RPBE against r²SCAN+rVV10": {"on_each_member's_sign": {"agree": 4, "disagree": 0}, "on_each_pair's_order": {"agree": 1, "disagree": 3, "too_close_to_tell": 2}, "mean_difference": -1.89, "mean_absolute_difference_as_percent_of_the_mean_size": 18.9, "mean_absolute_difference_in_changes_between_members_as_percent_of_their_mean_size": 124.4}, "rev-vdW-DF2 against r²SCAN+rVV10": {"on_each_member's_sign": {"agree": 4, "disagree": 0}, "on_each_pair's_order": {"agree": 5, "disagree": 0, "too_close_to_tell": 1}, "mean_difference": -0.202, "mean_absolute_difference_as_percent_of_the_mean_size": 2.0, "mean_absolute_difference_in_changes_between_members_as_percent_of_their_mean_size": 15.8}, "HSE06 against r²SCAN+rVV10": {"on_each_member's_sign": {"agree": 4, "disagree": 0}, "on_each_pair's_order": {"agree": 3, "disagree": 1, "too_close_to_tell": 2}, "mean_difference": -0.112, "mean_absolute_difference_as_percent_of_the_mean_size": 1.6, "mean_absolute_difference_in_changes_between_members_as_percent_of_their_mean_size": 62.7}}}, {"quantity": "the energy to take off CX₄(g), in eV", "methods_and_checks": ["r²SCAN+rVV10. Each value is one local removal from the lowest structure that a search found, with ligands from within 5 Å. What stays behind was only relaxed, so a value is an upper bound, and can jump by several eV between members with the atom that was within reach and how well its hole heals. All the methods share those structures, so their agreement doesn't make such a jump a trend in etching. None has been checked against a measurement. RPBE, rev-vdW-DF2 and HSE06 are single points on the r²SCAN+rVV10 structures and lattice, and of those only rev-vdW-DF2 has dispersion. The cell keeps the untreated lattice, so a modified layer can be strained. Energies have no zero-point, thermal or spin–orbit terms, and none is a barrier."], "members": [{"member": "F", "note": "Bonds cut: 4 C–F, 3 C–C and 1 C–H. It had none of its 4 ligands, and took 4 from other atoms. Its own record lists a doubt.", "r²SCAN+rVV10": 10.36, "RPBE": 8.93, "rev-vdW-DF2": 10.44, "HSE06": 10.21}, {"member": "Cl", "note": "Bonds cut: 4 C–Cl, 3 C–C and 1 C–H. It had none of its 4 ligands, and took 4 from other atoms.", "r²SCAN+rVV10": 11.82, "RPBE": 9.41, "rev-vdW-DF2": 11.77, "HSE06": 11.29}, {"member": "Br", "note": "Bonds cut: 3 C–C, 1 C–H and 4 C–Br. It had none of its 4 ligands, and took 4 from other atoms. Its own record lists a doubt.", "r²SCAN+rVV10": 11.88, "RPBE": 9.24, "rev-vdW-DF2": 11.79, "HSE06": 11.16}, {"member": "I", "note": "Bonds cut: 4 C–I, 3 C–C and 1 C–H. It had none of its 4 ligands, and took 4 from other atoms.", "r²SCAN+rVV10": 11.72, "RPBE": 8.8, "rev-vdW-DF2": 11.65, "HSE06": 10.71}], "agreement": {"margin": 0.03, "all methods": {"on_each_member's_sign": {"agree": 4, "disagree": 0}, "on_each_pair's_order": {"agree": 4, "disagree": 2}}, "RPBE against r²SCAN+rVV10": {"on_each_member's_sign": {"agree": 4, "disagree": 0}, "on_each_pair's_order": {"agree": 4, "disagree": 2}, "mean_difference": -2.35, "mean_absolute_difference_as_percent_of_the_mean_size": 20.5, "mean_absolute_difference_in_changes_between_members_as_percent_of_their_mean_size": 100.9}, "rev-vdW-DF2 against r²SCAN+rVV10": {"on_each_member's_sign": {"agree": 4, "disagree": 0}, "on_each_pair's_order": {"agree": 5, "disagree": 0, "too_close_to_tell": 1}, "mean_difference": -0.0325, "mean_absolute_difference_as_percent_of_the_mean_size": 0.6, "mean_absolute_difference_in_changes_between_members_as_percent_of_their_mean_size": 11.4}, "HSE06 against r²SCAN+rVV10": {"on_each_member's_sign": {"agree": 4, "disagree": 0}, "on_each_pair's_order": {"agree": 5, "disagree": 1}, "mean_difference": -0.603, "mean_absolute_difference_as_percent_of_the_mean_size": 5.3, "mean_absolute_difference_in_changes_between_members_as_percent_of_their_mean_size": 59.4}}}]}